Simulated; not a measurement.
{"formula": "BiMg2O4", "space_group": "Fd-3m", "property": "Raman spectrum", "method": {"name": "harmonic modes at Γ, from force constants by displacements in r²SCAN", "program": "The DFT code, with our own scripts for the modes and their symmetries", "known_error": "In our tests on 8 metals, half of 23 measured Raman lines were met within 2.1%, but three were 13 to 15% off."}, "notes": ["Only a few kinds of bond are examined in naming a mode's motion, so it may also stretch others.", "The lines' areas aren't calculated.", "The magnetic order has less symmetry than the atoms, and the modes are averaged over its domains, so any splitting that it causes is left out.", "Scattering by magnons is left out.", "The k-points can move a metal's low modes far: in our tests a denser mesh raised one by half in one metal, and made a large imaginary one real in another.", "The vibrations are calculated without spin–orbit coupling, which can shift them with such heavy atoms.", "The remaining notes are on the crystal's structure and ground state.", "Without a U, r²SCAN can turn an insulating oxide or halide with moments into a metal.", "r²SCAN can give a metal moments that are too large, or that the real one lacks, and can choose the wrong order."], "caution": "Some of these results are doubtful; see the notes after them.", "values": {"lines_allowed_by_symmetry": 5, "strongest_line_cm-1": null, "strongest_line_percent_of_area": null, "strongest_line_efficiency_1e-9_per_cm_per_sr": null, "total_efficiency_1e-9_per_cm_per_sr": null, "lines": [{"frequency_cm-1": 99, "symmetry": "T2g", "kinetic_energy_and_motion": "Bi 91%"}, {"frequency_cm-1": 293, "symmetry": "Eg", "kinetic_energy_and_motion": "O 100%"}, {"frequency_cm-1": 423, "symmetry": "T2g", "kinetic_energy_and_motion": "O 99%"}, {"frequency_cm-1": 462, "symmetry": "T2g", "kinetic_energy_and_motion": "O 92%; stretches Bi–O"}, {"frequency_cm-1": 626, "symmetry": "A1g", "kinetic_energy_and_motion": "O 100%; stretches Bi–O"}], "optical_modes_by_where_symmetry_allows_them": {"Raman": "A1g + Eg + 3T2g", "infrared": "4T1u", "neither Raman nor infrared": "2A2u + 2Eu + T1g + 2T2u"}}, "structure": {"origin_choice": 2, "cell": {"a": 8.837}, "sites": [["Bi", "8a", 0.125, 0.125, 0.125], ["Mg", "16d", 0.5, 0.5, 0.5], ["O", "32e", 0.2637, 0.2637, 0.2637]], "relaxed_in": "r²SCAN", "starting_structure": "a calculated one from the Open Quantum Materials Database"}, "ground_state": {"method": "r²SCAN", "program": "dft", "energy_above_hull_meV_per_atom": 59, "magnetic_order": "antiferromagnetic"}, "notes_on_the_results": {"notes": ["In r²SCAN the crystal has no gap, so any laser would be in resonance.", "A separate calculation of its harmonic spectrum, by frozen waves, found no imaginary mode at its own wavevectors.", "The remaining notes are on the crystal's structure and ground state.", "By the formula's charges, its Bi has a partly filled s shell, so in the real crystal those ions may split into two valences, and have no moments. In our tests the lowest forms of BaBiO₃, SrBiO₃ and BiO₂ had two Bi sites and no moments."]}, "run_times": {"this_property": ["r²SCAN finite-difference Γ-point phonons with their ground state (28 atoms, 256 k-points, spin-polarised): 54 min on 16 vCPUs (Intel Xeon)."]}}